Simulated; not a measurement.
{"material": "amorphous Sc₀.₇Ta₀.₃O₁.₈ on GaN", "family": "amorphous insulators on GaN and silicon carbide", "design": {"channel": "GaN", "host": "Sc", "guest": "Ta", "share": 0.3, "nitrogen": 0}, "what": "one cell of amorphous Sc₀.₇Ta₀.₃O₁.₈", "formula": "Sc25Ta11O65", "method": "Quenched from the melt with the learned potential PET-MAD, which also gave the vibrations, and relaxed with its cell in r²SCAN (our DFT code). The gap with vibrations is from one snapshot, so its difference from the gap at rest is noisy. A gap is at Γ. It passes over one filled level for every 20 anions, and up to as many empty ones that are spread over fewer than ten atoms. Our DFT code is version 0.2.0, and VASP is version 6.6.1, in our patched build r10. PET-MAD gives forces in two ways, as the gradient of its energy and by a quicker direct prediction, which needn't agree with it. This cell was quenched with the gradient, and the glasses in the method's own check against measurements with the direct forces. The optical permittivity is from r²SCAN in VASP.", "check_against_measurements": {"summary": "Barriers for holes were compared with 18 photoemission values from three groups, mostly of simple oxides on GaN. A change of insulator within one group's values was 0.63 eV off, against 1.03 eV for predicting no change, but among the metal oxides alone it was hardly better than predicting no change. Barriers for electrons failed the same check (1.6 eV off, no better than no change), and oxynitrides, the interface's own dipole and the other properties are unchecked.", "properties": {"barrier for holes": {"bar": "missed, with an error in a change of 0.63 eV, where 0.5 was allowed and predicting no change gives 1.03", "least_change_taken_as_resolved": "0.65 eV"}}, "failed": {"barrier for electrons": "an error in a change of 1.63 eV, against a bar of 0.50 and 1.60 for predicting no change"}}, "known_limit": "Against 12 measured cases on GaN and SiC, ten of this method's conduction edges were within about 0.8 eV, as often high as low. MgO's was about 3 eV too low, and that of an oxide of Al and Ti 1.5 eV too high. So a change in the barrier for electrons between insulators was no better than predicting none.", "caveats": ["By our own rule, a cell is partly crystallised if its cations' strongest Bragg peak is over half a perfect crystal's. Glassy ones have 0.15 to 0.4 of it, and some lie between.", "The hybrid's gaps of these glasses can miss those of real films by about 2 eV either way. Silica's is 9.9 eV against a measured 8.9 (Afanas'ev and Stesmans, 2000), and MgO's barriers on GaN are 2.3 eV for holes and 0.1 for electrons, against a measured 1.2 and 2.8 (Supardan and colleagues, 2019)."], "quench_ps": 14.1, "partly_crystallised": false, "density_g_cm3": 5.145, "optical_permittivity_zz": 4.069, "gap_ev": {"r2scan": 4.16, "hse06": 5.258, "dielectric_dependent_pbe0": 5.988, "dielectric_dependent_pbe0_with_vibrations": 5.602}, "cations": {"Sc": {"anions_around": 5.84, "median_bond_angstrom": 2.111}, "Ta": {"anions_around": 5.909, "median_bond_angstrom": 1.976}}, "largest_force_left_ev_angstrom": 0.018, "structure_from_learned_potential": {"lattice_angstrom": [[11.045, 0.0, 0.0], [0.0, 11.045, 0.0], [0.0, 0.0, 11.045]], "sites_fractional": [["O", 0.9332, 0.7798, 0.1085], ["O", 0.9875, 0.3648, 0.8345], ["O", 0.7923, 0.0334, 0.1781], ["O", 0.3928, 0.1428, 0.533], ["Ta", 0.5577, 0.69, 0.9351], ["O", 0.8749, 0.6802, 0.8256], ["O", 0.4333, 0.684, 0.5388], ["O", 0.4542, 0.485, 0.3186], ["O", 0.508, 0.5847, 0.0968], ["Sc", 0.7391, 0.1729, 0.0805], ["Sc", 0.3802, 0.9778, 0.9727], ["O", 0.5279, 0.9395, 0.5662], ["O", 0.3222, 0.3498, 0.1533], ["Sc", 0.3848, 0.5007, 0.5122], ["O", 0.3242, 0.0362, 0.1303], ["O", 0.4842, 0.2539, 0.7299], ["Sc", 0.3297, 0.1147, 0.7334], ["O", 0.219, 0.6102, 0.4137], ["O", 0.0379, 0.8802, 0.9314], ["O", 0.2035, 0.0435, 0.6041], ["Sc", 0.063, 0.515, 0.4519], ["Ta", 0.838, 0.0959, 0.7782], ["O", 0.0533, 0.1668, 0.4767], ["Sc", 0.5569, 0.3196, 0.3557], ["O", 0.2472, 0.9767, 0.8401], ["Sc", 0.7753, 0.0731, 0.3564], ["Sc", 0.6599, 0.4196, 0.0188], ["Ta", 0.5403, 0.1944, 0.8803], ["O", 0.5654, 0.1064, 0.0381], ["O", 0.4869, 0.725, 0.2894], ["Ta", 0.1392, 0.8557, 0.7969], ["O", 0.9977, 0.5626, 0.0365], ["O", 0.2538, 0.5833, 0.1252], ["Ta", 0.772, 0.5795, 0.4845], ["Sc", 0.5638, 0.7925, 0.456], ["O", 0.8956, 0.5318, 0.375], ["Sc", 0.5994, 0.9274, 0.7243], ["Sc", 0.4058, 0.1978, 0.1163], ["Ta", 0.0218, 0.3952, 0.999], ["Ta", 0.0387, 0.0035, 0.5387], ["O", 0.2293, 0.2578, 0.6772], ["Sc", 0.8225, 0.665, 0.0206], ["O", 0.8614, 0.0874, 0.9462], ["O", 0.6891, 0.6857, 0.3686], ["Ta", 0.2308, 0.2053, 0.4996], ["Sc", 0.8917, 0.4072, 0.6897], ["Sc", 0.6315, 0.2737, 0.6181], ["Sc", 0.3488, 0.4644, 0.0058], ["O", 0.7918, 0.9183, 0.7407], ["O", 0.9194, 0.6285, 0.577], ["O", 0.4729, 0.1659, 0.2915], ["O", 0.1982, 0.7176, 0.8728], ["O", 0.5179, 0.3811, 0.5247], ["O", 0.0144, 0.8417, 0.6605], ["O", 0.6632, 0.1063, 0.7464], ["O", 0.6969, 0.2692, 0.9144], ["O", 0.3623, 0.169, 0.9264], ["O", 0.0756, 0.272, 0.0964], ["O", 0.4359, 0.8063, 0.012], ["O", 0.5312, 0.7634, 0.7809], ["Sc", 0.9329, 0.9597, 0.0842], ["Sc", 0.2666, 0.7813, 0.4785], ["O", 0.4185, 0.5841, 0.8824], ["O", 0.655, 0.3158, 0.1847], ["Ta", 0.5862, 0.585, 0.2563], ["O", 0.8543, 0.3647, 0.0622], ["O", 0.2256, 0.1495, 0.3349], ["O", 0.0454, 0.4223, 0.6041], ["O", 0.824, 0.2441, 0.6817], ["O", 0.1235, 0.8964, 0.4283], ["O", 0.6793, 0.5639, 0.9131], ["O", 0.4781, 0.0188, 0.8188], ["O", 0.7329, 0.5571, 0.1534], ["O", 0.0466, 0.0377, 0.2], ["O", 0.2054, 0.816, 0.1611], ["O", 0.6864, 0.7825, 0.9994], ["O", 0.0813, 0.4053, 0.3053], ["O", 0.7376, 0.4558, 0.5998], ["O", 0.3686, 0.9206, 0.3821], ["Sc", 0.1711, 0.4083, 0.7426], ["Sc", 0.2067, 0.9753, 0.2558], ["O", 0.9866, 0.0593, 0.7072], ["O", 0.7135, 0.7293, 0.589], ["O", 0.8683, 0.2346, 0.2999], ["O", 0.682, 0.4635, 0.3656], ["Sc", 0.3618, 0.7268, 0.1544], ["O", 0.2665, 0.3676, 0.4514], ["Sc", 0.3607, 0.6739, 0.7338], ["Sc", 0.0508, 0.2151, 0.2678], ["Ta", 0.8605, 0.7619, 0.6862], ["Sc", 0.824, 0.4032, 0.2467], ["O", 0.494, 0.3439, 0.9804], ["O", 0.293, 0.5207, 0.6692], ["O", 0.1891, 0.4259, 0.9258], ["O", 0.88, 0.989, 0.4761], ["Sc", 0.0989, 0.7201, 0.0472], ["O", 0.2458, 0.7947, 0.6554], ["O", 0.6406, 0.1769, 0.4587], ["Ta", 0.4859, 0.045, 0.414], ["Sc", 0.252, 0.4609, 0.2688], ["O", 0.6221, 0.9547, 0.3596]]}, "structure_after_r2scan": {"lattice_angstrom": [[11.075, -0.034, 0.073], [-0.034, 11.013, -0.01], [0.073, -0.01, 10.994]], "sites_fractional": [["O", 0.9312, 0.7732, 0.0917], ["O", 0.9598, 0.3255, 0.8561], ["O", 0.7934, 0.0288, 0.1898], ["O", 0.3645, 0.1249, 0.5387], ["Ta", 0.5519, 0.6776, 0.9267], ["O", 0.8771, 0.6348, 0.7969], ["O", 0.4306, 0.699, 0.5257], ["O", 0.461, 0.506, 0.3059], ["O", 0.5104, 0.573, 0.0853], ["Sc", 0.7292, 0.1568, 0.0852], ["Sc", 0.4103, 0.9672, 0.9729], ["O", 0.5357, 0.9425, 0.5618], ["O", 0.3373, 0.3463, 0.1554], ["Sc", 0.3895, 0.5207, 0.4946], ["O", 0.3261, 0.0321, 0.1185], ["O", 0.5151, 0.2699, 0.7195], ["Sc", 0.3123, 0.1013, 0.7382], ["O", 0.2202, 0.6021, 0.4067], ["O", 0.0494, 0.8888, 0.934], ["O", 0.1609, 0.0125, 0.6762], ["Sc", 0.0621, 0.5263, 0.4758], ["Ta", 0.8442, 0.1668, 0.8085], ["O", 0.0621, 0.1555, 0.4902], ["Sc", 0.5308, 0.3302, 0.3489], ["O", 0.2772, 0.9492, 0.8532], ["Sc", 0.7665, 0.0734, 0.3675], ["Sc", 0.6562, 0.4134, 0.0193], ["Ta", 0.5435, 0.1925, 0.8642], ["O", 0.5609, 0.0928, 0.0277], ["O", 0.4995, 0.7359, 0.273], ["Ta", 0.1437, 0.8652, 0.7921], ["O", 0.9934, 0.5561, 0.01], ["O", 0.2485, 0.5702, 0.12], ["Ta", 0.789, 0.5907, 0.4594], ["Sc", 0.5739, 0.7981, 0.4447], ["O", 0.9141, 0.5109, 0.3618], ["Sc", 0.6085, 0.9277, 0.7221], ["Sc", 0.4131, 0.1919, 0.1108], ["Ta", 0.0204, 0.3916, 0.0111], ["Ta", 0.0256, 0.9994, 0.5522], ["O", 0.221, 0.2564, 0.6614], ["Sc", 0.8194, 0.6602, 0.0042], ["O", 0.8692, 0.0952, 0.9686], ["O", 0.7042, 0.6966, 0.3461], ["Ta", 0.2317, 0.2324, 0.4823], ["Sc", 0.8782, 0.4516, 0.7284], ["Sc", 0.6429, 0.3119, 0.5978], ["Sc", 0.3481, 0.4549, 0.0028], ["O", 0.7709, 0.8641, 0.7723], ["O", 0.9341, 0.6594, 0.5332], ["O", 0.4657, 0.1624, 0.2906], ["O", 0.1909, 0.7112, 0.8624], ["O", 0.5295, 0.4159, 0.5174], ["O", 0.0003, 0.8492, 0.6723], ["O", 0.6892, 0.0946, 0.7754], ["O", 0.7034, 0.2642, 0.9213], ["O", 0.3639, 0.1716, 0.9097], ["O", 0.0851, 0.3454, 0.1654], ["O", 0.4307, 0.7897, 0.0128], ["O", 0.5207, 0.7651, 0.78], ["Sc", 0.9325, 0.9606, 0.0846], ["Sc", 0.2642, 0.7838, 0.4717], ["O", 0.4115, 0.5725, 0.8737], ["O", 0.648, 0.3067, 0.1846], ["Ta", 0.5962, 0.5941, 0.2422], ["O", 0.8617, 0.3457, 0.0753], ["O", 0.2214, 0.1464, 0.3317], ["O", 0.0366, 0.461, 0.6458], ["O", 0.7997, 0.2932, 0.6931], ["O", 0.1245, 0.9087, 0.4395], ["O", 0.6748, 0.5515, 0.8987], ["O", 0.4815, 0.0279, 0.8002], ["O", 0.7402, 0.5479, 0.1379], ["O", 0.0498, 0.0463, 0.1943], ["O", 0.203, 0.8071, 0.167], ["O", 0.6765, 0.7663, 0.0029], ["O", 0.1174, 0.3628, 0.4037], ["O", 0.756, 0.486, 0.59], ["O", 0.3651, 0.9225, 0.3766], ["Sc", 0.179, 0.4097, 0.7407], ["Sc", 0.2094, 0.9762, 0.2486], ["O", 0.9388, 0.0819, 0.7047], ["O", 0.7184, 0.7327, 0.5689], ["O", 0.8655, 0.2311, 0.3209], ["O", 0.6833, 0.4728, 0.3546], ["Sc", 0.3574, 0.7134, 0.1586], ["O", 0.3364, 0.3522, 0.4132], ["Sc", 0.3513, 0.6749, 0.7321], ["Sc", 0.0428, 0.2058, 0.2912], ["Ta", 0.8543, 0.7553, 0.6813], ["Sc", 0.8157, 0.3905, 0.2497], ["O", 0.4964, 0.3358, 0.9765], ["O", 0.2938, 0.5185, 0.6544], ["O", 0.1829, 0.4016, 0.9259], ["O", 0.8716, 0.9827, 0.4819], ["Sc", 0.1011, 0.723, 0.0371], ["O", 0.2348, 0.7843, 0.6461], ["O", 0.6251, 0.1876, 0.4579], ["Ta", 0.4795, 0.0473, 0.4191], ["Sc", 0.2355, 0.4411, 0.2632], ["O", 0.6157, 0.9607, 0.3534]]}, "run_times": ["r²SCAN and HSE06 on the channel's crystal in our DFT code (4 atoms): 11 s on 16 vCPUs (Intel Xeon).", "melt and quench of the insulator on the channel with PET-MAD, 10 runs (289 atoms): 816 to 2,379 s each on 16 vCPUs (AMD EPYC, Intel Xeon).", "r²SCAN relaxation of the stack in our DFT code, 10 runs (379 atoms): 328 to 994 s each on 16 vCPUs (AMD EPYC, Intel Xeon).", "melt, quench and vibrations of the glass with PET-MAD, on its energy's gradient, 6 runs (101 atoms): 2,074 to 4,147 s each on 4 vCPUs (AMD EPYC, Intel Xeon).", "r²SCAN relaxation of the glass in our DFT code, 6 runs (101 atoms): 94 to 282 s each on 16 vCPUs (AMD EPYC, Intel Xeon).", "levels of the glass in our DFT code, once with HSE06 and twice with dielectric-dependent PBE0, 6 runs (101 atoms): 212 to 426 s each on 16 vCPUs (AMD EPYC, Intel Xeon)."]}